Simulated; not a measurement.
{"property": "binding energies and charge levels of a defect pair", "host": "bulk 2H-WSe₂", "formula": "WSe2", "space_group": "P6_3/mmc", "defect": "Nb on a site of W next to P on a site of Se", "symbol": "Nb_W–P_Se", "method": "The defects' values and the gaps are calculated by DFT, and not measured. The main ones are the hybrid HSE06's, with r²SCAN's beside them where those were obtained. The program is the DFT code, a plane-wave PAW code, at 420 eV, with one mean-value k-point in each supercell. In every functional the cell is held at the measured lattice, and the host's sites and the distances between them are r²SCAN's. At each charge r²SCAN relaxed many starts in the small cell (sites, bonds made or broken, spins and random moves), and the best of those in the main cell. HSE06 then relaxed the best few at the charges that might be stable, with further starts where a carrier might settle on one atom. Charged cells have Kumagai and Oba's correction (Phys. Rev. B 89, 195205), by our own code, with the static permittivity. Band edges are the perfect crystal's in the same functional, a hybrid's from a coarse mesh plus r²SCAN's change to a fine one, and they aren't shifted to the measured gap. As a check of the size, r²SCAN's lowest structures were relaxed again in the large cell. There is no spin–orbit coupling, dispersion term or vibrational energy. Each run's spin is collinear and fixed. Open shells with no net spin were tried only on dangling bonds in a covalent crystal, or where some moments had turned over by themselves. Holes on separate anions were mostly tried only with parallel spins, so their net spin is undecided.", "known_error": "Against 60 measured levels of pairs, most of them in Si and none a deep one in an oxide, this method's HSE06 missed by 0.09 eV on average and by at most 0.42, so close levels or spins may be in the wrong order, and 14 of the 60 came out metastable or at or beyond a band's edge. Against 18 measured binding energies HSE06 missed by 0.21 eV on average and by at most 0.74, nearly always binding too strongly. Other functionals' values weren't checked against measurements. Levels in wide-gap oxides and nitrides are probably less sure, since they move with the share of exact exchange. The large cell moved about 95% of r²SCAN's levels and bindings by 0.09 eV or less, though it tends to move a layered host's further. Searching 61 defects again, with three times the random moves, found a lower state in HSE06 for 5 of them, by 0.2 to 0.5 eV, and at 7 of 183 stable charges.", "definitions": "The two parts are nearest neighbours of their kinds of site, and an interstitial lies beside its partner or on an atom beside it. A binding energy is the separate parts' energy less the pair's, so it's positive where they attract. At a fixed charge the parts share it in the cheapest way that their counted states allow, which may leave a hole (h⁺) or an electron (e⁻) to the crystal. At a given Fermi level each has its own stable charge, and electrons come and go at that level. A neutral defect is the lowest of its neutral state and its charged ones with their carriers given to the crystal, at the band's edge or self-trapped. Each charge has the lowest sites, shape and spin that were found for it, so a level may join states on unlike sites. Levels are thermodynamic. Stable charges, structures and unlabelled values are HSE06's. A level at or just beyond an edge is of a localised state, and may lie inside the real gap, above all where HSE06's is too narrow. Another functional's values are for the same charges, from its own valence band, and may lie outside its own gap. They're left out where no such state was obtained in it, or its lowest isn't counted. A state isn't counted if a carrier has over 30% of its weight spread on the far half of the atoms, so shallow, hydrogen-like levels are missing, and such a donor or acceptor shows as charged across the gap. Nor is one in which the host breaks down at an extreme charge, by joining its anions with more holes than the parts bring or by further atoms leaving their sites, though most that have a milder charge's shape do count, as do most pairs with v_O at +2. Such states weren't searched in full. A state's energy is its cell's less the perfect cell's, with its electrons exchanged at the valence band's top and no reservoir for its atoms. Its nearest atoms are in Å from its middle. An atom's moment is the spin in its share of the cell, which can be a neighbour's dangling bond's. A small v is a vacancy.", "notes_with_values_in_HSE06_unless_they_name_another_method": ["Some of these results are doubtful; see the notes after them."], "band_gap_eV": {"HSE06": 1.45, "r2SCAN": 1.1}, "binding_energies": {"at_fixed_charge": [{"reaction": "Nb_W(-1) + P_Se(0) + h⁺ → Nb_W–P_Se(0)", "binding_eV": {"HSE06": 0.02}}, {"reaction": "Nb_W(-1) + P_Se(0) → Nb_W–P_Se(-1)", "binding_eV": {"HSE06": -0.16, "r2SCAN": -0.2, "r2SCAN_in_the_large_cell": -0.21}}, {"reaction": "Nb_W(-1) + P_Se(-1) → Nb_W–P_Se(-2)", "binding_eV": {"HSE06": -0.65, "r2SCAN": -0.63, "r2SCAN_in_the_large_cell": -0.61}}], "by_fermi_level_in_HSE06": [{"fermi_level": "the valence band's top", "reaction": "Nb_W(-1) + P_Se(0) → Nb_W–P_Se(0) + e⁻", "binding_eV": {"HSE06": 0.02}}, {"fermi_level": "mid-gap", "reaction": "Nb_W(-1) + P_Se(-1) → Nb_W–P_Se(-2)", "binding_eV": {"HSE06": -0.65}}, {"fermi_level": "the conduction band's bottom", "reaction": "Nb_W(-1) + P_Se(-1) → Nb_W–P_Se(-2)", "binding_eV": {"HSE06": -0.65}}], "between_neutral_defects_in_HSE06": {"binding_eV": {"HSE06": 0.02}, "with_their_carriers_in_the_crystal": ["Nb_W(-1)"]}, "further_apart_in_r2SCAN": {"charge": -2, "about": "Some pairings beyond nearest neighbours, on the nearest pair's kinds of site, each relaxed once at its spin, with no search. A negative energy means that it's bound more strongly.", "pairings": [{"sites_apart_Å": 4.14, "energy_above_the_nearest_pair_eV": {"r2SCAN": -0.3}}, {"sites_apart_Å": 4.81, "energy_above_the_nearest_pair_eV": {"r2SCAN": -0.54}}, {"sites_apart_Å": 5.28, "energy_above_the_nearest_pair_eV": {"r2SCAN": -0.33}}, {"sites_apart_Å": 5.28, "energy_above_the_nearest_pair_eV": {"r2SCAN": -0.32}}, {"sites_apart_Å": 5.28, "energy_above_the_nearest_pair_eV": {"r2SCAN": -0.31}}]}}, "stable_charges_in_HSE06": [0, -1, -2], "charge_transition_levels": [{"transition": "(0/-1)", "above_valence_band_eV": {"HSE06": 0.18, "r2SCAN": 0.11, "r2SCAN_in_the_large_cell": 0.11}, "below_conduction_band_in_HSE06_eV": 1.27}, {"transition": "(-1/-2)", "above_valence_band_eV": {"HSE06": 0.64, "r2SCAN": 0.5, "r2SCAN_in_the_large_cell": 0.47}, "below_conduction_band_in_HSE06_eV": 0.81}], "parts_alone": {"Nb_W": {"stable_charges_in_HSE06": [-1], "charge_transition_levels": []}, "P_Se": {"stable_charges_in_HSE06": [0, -1], "charge_transition_levels": [{"transition": "(0/-1)", "above_valence_band_eV": {"HSE06": 0.15, "r2SCAN": 0.07, "r2SCAN_in_the_large_cell": 0.07}, "below_conduction_band_in_HSE06_eV": 1.3}]}}, "states": [{"method": "HSE06", "charge": 0, "stable_for_fermi_levels_eV": [0.0, 0.18], "net_spin_μB": 0, "structure": "One Nb lies on a 6-fold site of W, with 1 P at 2.42 Å and 5 Se at 2.55 to 2.58 Å. One P lies on a 3-fold site of Se, with 2 W at 2.37 Å and 1 Nb at 2.42 Å. Those two atoms are 2.42 Å apart.", "energy_eV": {"HSE06": 10546.31}, "of_which_Kumagai_Oba_correction_eV": 0, "nearest_atoms": ["Nb 0.84 -0.48 0.73", "P -0.84 0.48 -0.73", "W -0.84 2.34 0.74", "W -2.45 -0.45 0.74", "Se 0.83 -2.43 -0.92", "Se 2.52 0.49 -0.92", "Se 0.83 -2.43 2.40", "Se 2.52 0.49 2.40", "Se -0.83 0.48 2.44", "Se -2.47 3.31 -0.91", "Se -2.43 -2.37 -0.90", "Se -4.11 0.48 -0.91", "Se 0.84 3.29 -0.90", "W 2.48 -3.35 0.74", "W 4.14 -0.48 0.74", "W -0.81 -3.36 0.73", "W 2.51 2.38 0.74"]}, {"method": "HSE06", "charge": -1, "stable_for_fermi_levels_eV": [0.18, 0.64], "net_spin_μB": 1, "structure": "One Nb lies on a 6-fold site of W, with 1 P at 2.45 Å, 5 Se at 2.55 to 2.57 Å and 2 W at 3.28 Å. One P lies on a 3-fold site of Se, with 2 W at 2.39 Å and 1 Nb at 2.45 Å. Those two atoms are 2.45 Å apart. Its largest moments, in μB, are 0.26 on P and 0.16 on Nb.", "energy_eV": {"HSE06": 10546.486}, "of_which_Kumagai_Oba_correction_eV": 0.195, "nearest_atoms": ["Nb 0.84 -0.48 0.75", "P -0.84 0.48 -0.75", "W -0.83 2.34 0.76", "W -2.44 -0.45 0.76", "Se 0.84 -2.42 -0.92", "Se 2.52 0.48 -0.92", "Se 0.84 -2.43 2.42", "Se 2.52 0.49 2.42", "Se -0.83 0.48 2.46", "Se -2.45 3.30 -0.90", "Se -4.09 0.47 -0.90", "Se -2.42 -2.36 -0.90", "Se 0.84 3.28 -0.89", "W 2.48 -3.35 0.75", "W 4.14 -0.48 0.75", "W -0.80 -3.35 0.75", "W 2.51 2.37 0.75"]}, {"method": "HSE06", "charge": -2, "stable_for_fermi_levels_eV": [0.64, 1.45], "net_spin_μB": 0, "structure": "One Nb lies on a 6-fold site of W, with 1 P at 2.48 Å, 5 Se at 2.55 to 2.56 Å and 2 W at 3.24 Å. One P lies on a 3-fold site of Se, with 2 W at 2.44 Å and 1 Nb at 2.48 Å. Those two atoms are 2.48 Å apart.", "energy_eV": {"HSE06": 10547.122}, "of_which_Kumagai_Oba_correction_eV": 0.625, "nearest_atoms": ["Nb 0.82 -0.48 0.79", "P -0.82 0.48 -0.79", "W -0.80 2.32 0.79", "W -2.41 -0.46 0.79", "Se -0.82 0.47 2.50", "Se 0.85 -2.40 -0.89", "Se 2.50 0.47 -0.89", "Se 0.85 -2.42 2.46", "Se 2.53 0.47 2.46", "Se -2.42 3.28 -0.87", "Se -4.05 0.46 -0.87", "Se -2.41 -2.36 -0.86", "Se 0.84 3.27 -0.86", "W -0.79 -3.35 0.79", "W 2.51 2.36 0.79", "W 2.49 -3.35 0.78", "W 4.15 -0.49 0.78"]}], "search": {"charges_tried": [-4, -3, -2, -1, 0, 1, 2], "r2SCAN_relaxations_in_the_small_cell": 261, "r2SCAN_relaxations_in_the_main_cell": 9, "HSE06_relaxations": 3}, "host_crystal": {"lattice": "measured (Schutte et al., Journal of Solid State Chemistry, 1987, doi:10.1016/0022-4596(87)90057-0), with the atoms relaxed in r²SCAN", "primitive_cell_Å": ["3.2820 0.0000 0.0000", "-1.6410 2.8423 0.0000", "0.0000 0.0000 12.9600"], "atoms_Å": ["W 0.0000 1.8949 3.2400", "W 1.6410 0.9474 9.7200", "Se 0.0000 1.8949 8.0526", "Se 1.6410 0.9474 4.9074", "Se 1.6410 0.9474 1.5726", "Se 0.0000 1.8949 11.3874"], "static_permittivity_in_r2SCAN_xx_yy_zz": [14.7, 14.7, 6.8], "supercells": {"small": {"atoms": 72, "nearest_image_Å": 11.4}, "main": {"atoms": 120, "nearest_image_Å": 13.1, "matrix": [[0, -4, 0], [1, 0, 1], [-5, -3, 0]], "k_point": [0.23, 0.27, 0.25]}, "large": {"atoms": 240, "nearest_image_Å": 18.3}}}, "notes_on_the_results": {"notes_with_values_in_HSE06_unless_they_name_another_method": ["Nb_W(0) has a state whose carrier is too diffuse for this cell (33% of it is on the far half of the atoms), which isn't counted. As the cell gives it, it would be stable by up to 0.08 eV, so a level near that band may be missing."]}, "run_times": ["search of many r²SCAN relaxations, four at a time, in the small cell, 11 runs (72 atoms): 561 to 3,538 s each on 16 vCPUs (AMD EPYC).", "r²SCAN relaxation, in the main cell, 16 runs: 88 to 604 s each on 8 vCPUs (AMD EPYC, Intel Xeon).", "HSE06 band edges, in the primitive cell (6 atoms): 15 s on 32 vCPUs (AMD EPYC).", "r²SCAN band edges, in the primitive cell, 2 runs (6 atoms): 6 to 10 s each on 32 vCPUs (AMD EPYC).", "HSE06 relaxation, in the main cell, 4 runs: 8 to 18 s each on one H100.", "r²SCAN relaxation, in the large cell, 4 runs: 6 to 13 s each on one H100."]}